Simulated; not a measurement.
{"formula": "Ba(OCN)I", "space_group": "Pnma", "property": "orbital make-up of the electronic states", "method": {"name": "r²SCAN, with Löwdin's projections of the states", "program": "our DFT code", "known_error": "In our tests on 61 crystals, our DFT code and VASP agreed within 0.05 eV on a centre and 1 point on a share nine times in ten, but another choice of orbitals often changes a share by 10 to 60% of itself, and typically moves a centre by 0.1 eV, or by 0.3 for an early metal's d and 0.7 for a metal's p."}, "notes": ["Our DFT code projects the states on free atoms' orbitals, made orthogonal by Löwdin's method, and our own script averages over energy, so counts and shares are approximate.", "A shell's centre is the mean energy of the middle 80% of its filled states, over all its element's atoms, and its marks are the means around their 10% and 90% points. Its count includes its share of the bonds, so a formally empty shell has one too.", "What a shell has below the lowest energy that is counted, as in the 2s bands of N, O and F, is left out, so its count can be short.", "Energies are from the valence-band top, and states are counted down to −12 eV, or −17 for Ba 5p. A shell may have gaps between its marks, so its centre is a mean and needn't be a level. Weight in a distant band can pull a mark far out, and the centre too.", "The shares of the highest filled and the lowest empty state are means over any states that are degenerate with them. Those within 0.3 eV can differ, since a flatter band nearby can outweigh that state.", "The rest of the states lies in shells that aren't named, such as most elements' outer s, or in no orbital, as between the atoms. Most metals' empty p shells aren't projected on, so their neighbours' counts and shares take in part of that weight.", "The empty d shell of Ba is projected on for the shares, and not for the counts.", "The d shell of Ba is wide enough to take in part of the neighbours' states, so its weight in the filled states can be too high.", "These states are calculated without spin–orbit coupling, which would split Ba 5p and I 5p.", "The remaining notes are on the crystal's structure and ground state.", "The gap in r²SCAN is typically 20 to 30% too narrow, by our tests.", "With spin–orbit coupling a gap in r²SCAN is usually too narrow, so it needn't be nearer the real one than the gap without."], "structure": {"cell": {"a": 8.58, "b": 4.652, "c": 11.952}, "sites": [["Ba", "4c", 0.2375, 0.25, 0.1517], ["C", "4c", 0.1174, 0.25, 0.4489], ["O", "4c", 0.069, 0.25, 0.3538], ["N", "4c", 0.1627, 0.25, 0.5427], ["I", "4c", 0.0904, 0.25, 0.8567]], "relaxed_in": "r²SCAN", "starting_structure": "a calculated one from the Open Quantum Materials Database"}, "values": {"filled_shells": {"Ba 5p": {"electrons_per_atom": 6.0, "centre_eV": -11.37, "lower_mark_eV": -11.6, "upper_mark_eV": -10.5}, "C 2p": {"electrons_per_atom": 1.9, "centre_eV": -4.96, "lower_mark_eV": -5.8, "upper_mark_eV": -1.9}, "O 2p": {"electrons_per_atom": 4.7, "centre_eV": -4.59, "lower_mark_eV": -7.3, "upper_mark_eV": -1.0}, "N 2p": {"electrons_per_atom": 3.9, "centre_eV": -2.5, "lower_mark_eV": -5.1, "upper_mark_eV": -0.8}, "I 5p": {"electrons_per_atom": 5.7, "centre_eV": -0.58, "lower_mark_eV": -1.3, "upper_mark_eV": -0.2}}, "shares_within_0.3_eV_of_the_valence_band_top_percent": {"I 5p": 87, "N 2p": 5, "Ba 5d": 4, "O 2p": 3, "C 2p": 1, "the rest": 2}, "shares_within_0.3_eV_of_the_conduction_band_bottom_percent": {"Ba 5d": 71, "C 2p": 3, "N 2p": 2, "I 5p": 1, "O 2p": 1, "the rest": 22}, "shares_of_the_highest_filled_state_percent": {"I 5p": 92, "N 2p": 3, "Ba 5d": 3, "O 2p": 2, "C 2p": 1, "the rest": 1}, "shares_of_the_lowest_empty_state_percent": {"Ba 5d": 75, "N 2p": 1, "the rest": 24}}, "ground_state": {"method": "r²SCAN", "program": "our DFT code", "energy_above_hull_meV_per_atom": 45, "magnetic_order": "none"}, "notes_on_the_results": {"notes": ["The highest energy at which Ba 5p holds most of the states is −11.18 eV, and the next band begins 0.40 eV above that."]}, "run_times": {"this_property": ["Our DFT code, r²SCAN single point with density of states, 2 runs (20 atoms, 54 k-points, 420-point k-mesh for the density of states): 34 s each on 16 vCPUs (AMD EPYC).", "Of these, the runs added for the analysis of the shells (methods run: r²SCAN) used 9.1 vCPU-minutes.", "Of these, the runs added for the analysis of the band edges (methods run: r²SCAN) used 9.1 vCPU-minutes.", "A calculation may also rest on runs that weren't added for it."]}}